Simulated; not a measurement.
{"formula": "Ba2AgZn3Sn4", "space_group": "P-4m2", "property": "optical response and colour of a metal", "method": {"name": "r²SCAN", "program": "dft", "known_error": "In our tests on 21 metals, its reflectance near 633 nm missed the measured one by 4 percentage points in the median, but by 19 to 28 in copper, TiN and AuAl₂, and in an earlier test by 38 in VN."}, "notes": ["The spectrum is that of independent particles, without local fields or spin–orbit coupling. The free electrons' damping isn't calculated, but taken as 0.1 eV. The transitions between bands are smeared by 0.1 eV, and their lifetimes, which would smooth peaks and dips, are left out.", "A reflectance is a flat surface's at normal incidence, and the colour is that of its mirror reflection in daylight. They and ε are means over polarisations. The film is free-standing and has that mean ε, and the sunlight is AM1.5G. The sphere is far smaller than the wavelength, and a value for a range is a mean over photon energy.", "The lowest plasmon is taken as the first energy at which ε₁ rises through zero with an ε₂ under 2, or under 5 if that zero is sharp. The strongest peak of energy loss can lie far higher. Over 8 eV ε₁ often grazes zero, so the plasmon can be many eV wide, and another zero could have counted. Its energy hasn't been tested against measurement."], "values": {"unscreened_plasma_energy_of_free_electrons_eV": 3.81, "least_unscreened_plasma_energy_over_polarisations_eV": 3.1, "polarisation_of_plasmon_and_onset": "across c", "lowest_plasmon_eV": 11.1, "interband_onset_eV": null, "reflectance_percent": {"450 nm": 55, "550 nm": 52, "633 nm": 50, "650 nm": 50}, "permittivity_at_633_nm": {"ε1": 3.6, "ε2": 19}, "interband_ε2": {"0.5 eV": 77, "0.75 eV": 31, "1 eV": 17, "1.25 eV": 11, "1.5 eV": 13, "2 eV": 19, "3 eV": 16, "5 eV": 5.6}, "colour_CIELAB": {"L*": 77, "a*": -1, "b*": -3, "C*": 3}, "sunlight_absorbed_by_an_opaque_piece_percent": 42, "daylight_through_a_10_nm_film_percent": 23, "width_of_hyperbolic_range_eV": 0.09, "absorption_of_a_small_sphere_in_water_um2_per_um3": {"400 to 700 nm": 14, "700 to 1350 nm": 7.5}, "mean_interband_ε2_from_800_to_2500_nm": 24}, "structure": {"cell": {"a": 4.781, "c": 11.319}, "sites": [["Ba", "2g", 0, 0.5, 0.2444], ["Ag", "1a", 0, 0, 0], ["Zn", "1b", 0.5, 0.5, 0], ["Zn", "2g", 0, 0.5, 0.6344], ["Sn", "1c", 0.5, 0.5, 0.5], ["Sn", "1d", 0, 0, 0.5], ["Sn", "2g", 0, 0.5, 0.8711]], "relaxed_in": "r²SCAN", "starting_structure": "a calculated one from the Alexandria database"}, "ground_state": {"method": "r²SCAN", "program": "dft", "energy_above_hull_meV_per_atom": 7, "magnetic_order": "none"}, "notes_on_the_results": {"notes": ["The free electrons' plasma energy is 3.81 eV (4.1 across c and 3.1 along c). The plasmon is given for light polarised across c, where the crystal conducts best. That polarisation's ε₁ first rises through zero at 1.63 eV, but with an ε₂ of 13 that is too damped to count as a plasmon. The lowest zero that is sharp, or has little loss, is the plasmon at 11.10 eV.", "Up to 8 eV, the mean ε₂ of the transitions between bands has a local peak of 20 at 2.4 eV. For light polarised across c, the ε₂ of the transitions between bands is already over 1 at 0.3 eV, the lowest energy that is looked at, so no onset is given. A clear window, in which it stays under 1 just above the plasmon, is looked for only where the plasmon lies under 5 eV.", "At 633 nm, depending on the polarisation, it reflects 48% across c and 53% along c, a contrast of 5 points.", "The absorption of a small sphere of it in water has no strong, clear peak between 0.5 and 5 eV, but rises to 97 μm² per μm³ by 5 eV. The sphere's plasmon needs ε₁ near −3.5 and a small ε₂.", "From 1.19 eV to 1.28 eV the crystal is hyperbolic: ε₁ is negative for one polarisation and positive for another, and in both larger in size than ε₂. The loss matters least at 1.21 eV, where ε is −18 + 15i across c and 7.3 + 6.2i along c. Its lower end is set by the positive ε₁, and just beyond it ε is 5.7 + 6.1i along c. Its upper end is set by the negative ε₁, and just beyond it ε is −13 + 13i across c."]}, "run_times": {"this_property": ["r²SCAN single point with independent-particle optics (10 atoms, 256 k-points, 128-point k-mesh for the optics, 150 bands, k·p interpolation between the k-points): 2.5 min on 4 vCPUs (AMD EPYC)."]}}